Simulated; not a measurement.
{"material": "amorphous Zr₀.₈Si₀.₂O₁.₇₁N₀.₁₉ on GaN", "family": "amorphous insulators on GaN and silicon carbide", "design": {"channel": "GaN", "host": "Zr", "guest": "Si", "share": 0.2, "nitrogen": 0.1}, "what": "one cell of amorphous Zr₀.₈Si₀.₂O₁.₇₁N₀.₁₉", "formula": "Zr28N6O61Si7", "method": "Quenched from the melt with the learned potential PET-MAD, which also gave the vibrations, and relaxed with its cell in r²SCAN (our DFT code). The gap with vibrations is from one snapshot, so its difference from the gap at rest is noisy. A gap is at Γ. It passes over one filled level for every 20 anions, and up to as many empty ones that are spread over fewer than ten atoms. The optical permittivity is from r²SCAN in VASP.", "check_against_measurements": {"summary": "Barriers for holes were compared with 18 photoemission values from three groups, mostly of simple oxides on GaN. A change of insulator within one group's values was 0.63 eV off, against 1.03 eV for predicting no change, but among the metal oxides alone it was hardly better than predicting no change. Barriers for electrons failed the same check (1.6 eV off, no better than no change), and oxynitrides, the interface's own dipole and the other properties are unchecked.", "properties": {"barrier for holes": {"bar": "missed, with an error in a change of 0.63 eV, where 0.5 was allowed and predicting no change gives 1.03", "least_change_taken_as_resolved": "0.65 eV"}}, "failed": {"barrier for electrons": "an error in a change of 1.63 eV, against a bar of 0.50 and 1.60 for predicting no change"}}, "caveats": ["The hybrid's gaps of these glasses can miss those of real films by about 2 eV either way. Silica's is 9.9 eV against a measured 8.9 (Afanas'ev and Stesmans, 2000), and MgO's barriers on GaN are 2.3 eV for holes and 0.1 for electrons, against a measured 1.2 and 2.8 (Supardan and colleagues, 2019)."], "caution": "Some of these results are doubtful; see the notes after them.", "quench_ps": 13.8, "partly_crystallised": false, "density_g_cm3": 4.602, "optical_permittivity_zz": 4.226, "gap_ev": {"r2scan": 3.975, "hse06": 4.905, "dielectric_dependent_pbe0": 5.549, "dielectric_dependent_pbe0_with_vibrations": 5.036}, "cations": {"Si": {"anions_around": 4.0, "median_bond_angstrom": 1.643}, "Zr": {"anions_around": 6.179, "median_bond_angstrom": 2.129}}, "largest_force_left_ev_angstrom": 0.045, "structure_from_learned_potential": {"lattice_angstrom": [[11.124, 0.0, 0.0], [0.0, 11.124, 0.0], [0.0, 0.0, 11.124]], "sites_fractional": [["O", 0.3911, 0.0476, 0.2922], ["O", 0.0588, 0.0959, 0.0742], ["Zr", 0.4088, 0.8695, 0.3305], ["O", 0.4316, 0.8177, 0.1577], ["Zr", 0.1549, 0.8211, 0.7239], ["O", 0.2287, 0.7013, 0.5956], ["N", 0.5357, 0.462, 0.8939], ["O", 0.3829, 0.235, 0.7281], ["O", 0.1173, 0.5343, 0.9176], ["Zr", 0.0518, 0.7136, 0.9464], ["Si", 0.6548, 0.4043, 0.8193], ["Zr", 0.9659, 0.9982, 0.474], ["O", 0.2503, 0.7123, 0.8638], ["O", 0.8652, 0.1142, 0.5756], ["Si", 0.823, 0.0656, 0.7025], ["O", 0.1671, 0.3282, 0.3781], ["O", 0.3832, 0.0253, 0.0214], ["Zr", 0.1178, 0.3626, 0.8051], ["Zr", 0.9664, 0.7063, 0.2192], ["O", 0.7847, 0.7969, 0.2011], ["O", 0.6719, 0.6415, 0.3472], ["O", 0.9619, 0.2837, 0.2003], ["O", 0.9016, 0.7054, 0.0349], ["O", 0.0391, 0.0759, 0.3178], ["Zr", 0.8475, 0.7748, 0.6828], ["O", 0.6798, 0.0237, 0.7274], ["Zr", 0.1341, 0.7644, 0.4301], ["Zr", 0.5087, 0.5031, 0.0868], ["O", 0.0026, 0.7138, 0.7717], ["O", 0.4439, 0.3319, 0.0836], ["O", 0.0528, 0.8584, 0.5779], ["O", 0.4371, 0.7849, 0.5177], ["N", 0.0898, 0.6029, 0.3322], ["O", 0.3215, 0.1889, 0.498], ["Zr", 0.8395, 0.4705, 0.5962], ["Si", 0.6496, 0.0589, 0.3434], ["O", 0.1197, 0.088, 0.5307], ["Si", 0.7245, 0.5506, 0.2409], ["Zr", 0.1335, 0.2763, 0.0919], ["Zr", 0.2219, 0.1073, 0.3626], ["Zr", 0.4168, 0.3157, 0.8863], ["O", 0.7099, 0.519, 0.7464], ["Zr", 0.2805, 0.3712, 0.5015], ["N", 0.596, 0.9167, 0.3813], ["O", 0.8686, 0.5414, 0.2489], ["Zr", 0.7191, 0.7613, 0.0294], ["Zr", 0.4431, 0.8637, 0.9843], ["Zr", 0.2425, 0.1221, 0.6625], ["Zr", 0.4388, 0.1488, 0.1385], ["O", 0.1478, 0.4409, 0.1645], ["O", 0.6213, 0.9224, 0.9962], ["O", 0.6762, 0.4573, 0.5141], ["O", 0.4945, 0.8426, 0.7928], ["O", 0.7515, 0.7471, 0.8516], ["O", 0.9292, 0.394, 0.4641], ["O", 0.5458, 0.6954, 0.9742], ["O", 0.084, 0.8921, 0.9021], ["O", 0.6275, 0.1488, 0.456], ["N", 0.8427, 0.1585, 0.8222], ["O", 0.6165, 0.2969, 0.7262], ["O", 0.2914, 0.7214, 0.3338], ["O", 0.4198, 0.5339, 0.2454], ["Zr", 0.0027, 0.0587, 0.9032], ["Si", 0.3702, 0.6659, 0.5747], ["O", 0.454, 0.045, 0.6104], ["Zr", 0.5444, 0.4926, 0.409], ["O", 0.466, 0.344, 0.4714], ["O", 0.4411, 0.6256, 0.6925], ["O", 0.1816, 0.3311, 0.6395], ["O", 0.1286, 0.7158, 0.1177], ["O", 0.605, 0.1166, 0.2149], ["O", 0.2321, 0.9246, 0.3945], ["O", 0.1111, 0.1561, 0.7922], ["O", 0.9944, 0.2912, 0.9482], ["O", 0.8808, 0.6386, 0.5698], ["O", 0.6618, 0.7482, 0.6415], ["O", 0.5471, 0.1798, 0.951], ["O", 0.757, 0.3558, 0.9146], ["O", 0.6839, 0.5905, 0.1063], ["O", 0.3698, 0.5468, 0.4886], ["Zr", 0.686, 0.0802, 0.9218], ["Zr", 0.2447, 0.5967, 0.2081], ["O", 0.2391, 0.291, 0.9463], ["O", 0.3337, 0.5661, 0.0282], ["O", 0.2977, 0.4633, 0.8082], ["N", 0.9401, 0.3894, 0.7428], ["Zr", 0.5496, 0.8977, 0.6335], ["O", 0.8324, 0.054, 0.0337], ["Zr", 0.9145, 0.1123, 0.1913], ["Zr", 0.5853, 0.6576, 0.7934], ["Zr", 0.5225, 0.2098, 0.5868], ["Si", 0.2612, 0.5693, 0.9], ["N", 0.9726, 0.8293, 0.3516], ["O", 0.259, 0.9586, 0.7276], ["O", 0.9035, 0.952, 0.756], ["O", 0.7996, 0.0349, 0.3272], ["Si", 0.8807, 0.3048, 0.8523], ["O", 0.2588, 0.195, 0.1939], ["O", 0.8156, 0.8875, 0.5357], ["Zr", 0.0172, 0.4268, 0.3192], ["Zr", 0.7496, 0.8151, 0.3797], ["O", 0.6353, 0.4351, 0.2531]]}, "structure_after_r2scan": {"lattice_angstrom": [[11.032, -0.106, -0.07], [-0.106, 11.109, -0.067], [-0.07, -0.067, 11.221]], "sites_fractional": [["O", 0.3892, 0.0483, 0.2888], ["O", 0.0602, 0.0988, 0.0741], ["Zr", 0.4066, 0.8702, 0.3283], ["O", 0.4129, 0.8077, 0.1573], ["Zr", 0.1553, 0.8229, 0.7253], ["O", 0.2293, 0.7018, 0.5983], ["N", 0.5375, 0.4606, 0.8896], ["O", 0.3855, 0.2338, 0.726], ["O", 0.1161, 0.5399, 0.9179], ["Zr", 0.0531, 0.7186, 0.9487], ["Si", 0.6574, 0.4038, 0.8161], ["Zr", 0.9631, 0.9991, 0.473], ["O", 0.2585, 0.7184, 0.8729], ["O", 0.8619, 0.1084, 0.5808], ["Si", 0.8222, 0.0622, 0.7079], ["O", 0.1657, 0.3269, 0.3786], ["O", 0.3805, 0.017, 0.025], ["Zr", 0.1176, 0.3641, 0.8047], ["Zr", 0.9676, 0.7091, 0.2189], ["O", 0.7868, 0.7991, 0.1999], ["O", 0.6769, 0.6409, 0.3459], ["O", 0.9627, 0.2833, 0.1989], ["O", 0.9032, 0.7126, 0.0357], ["O", 0.0395, 0.073, 0.3152], ["Zr", 0.8461, 0.7729, 0.6834], ["O", 0.6804, 0.0139, 0.7359], ["Zr", 0.1337, 0.7665, 0.4343], ["Zr", 0.5084, 0.5045, 0.0852], ["O", 0.0038, 0.7165, 0.7747], ["O", 0.447, 0.3315, 0.0807], ["O", 0.0537, 0.8608, 0.5808], ["O", 0.4393, 0.7847, 0.5183], ["N", 0.0898, 0.6066, 0.3308], ["O", 0.3219, 0.1887, 0.5009], ["Zr", 0.8397, 0.4658, 0.596], ["Si", 0.6496, 0.0618, 0.3386], ["O", 0.1175, 0.0899, 0.5278], ["Si", 0.7259, 0.5499, 0.239], ["Zr", 0.1358, 0.2801, 0.0923], ["Zr", 0.2224, 0.1084, 0.3604], ["Zr", 0.4166, 0.313, 0.8854], ["O", 0.7115, 0.5201, 0.7448], ["Zr", 0.2791, 0.3713, 0.5028], ["N", 0.595, 0.9186, 0.3694], ["O", 0.8704, 0.5398, 0.2434], ["Zr", 0.7175, 0.7644, 0.0305], ["Zr", 0.4293, 0.8533, 0.9845], ["Zr", 0.2374, 0.1259, 0.6624], ["Zr", 0.4382, 0.1475, 0.1363], ["O", 0.1523, 0.4434, 0.1686], ["O", 0.614, 0.9188, 0.9996], ["O", 0.6749, 0.4567, 0.5114], ["O", 0.4871, 0.8401, 0.7993], ["O", 0.7503, 0.7464, 0.8552], ["O", 0.9315, 0.3979, 0.4622], ["O", 0.5423, 0.6922, 0.9757], ["O", 0.0906, 0.8958, 0.9025], ["O", 0.6288, 0.1555, 0.4478], ["N", 0.842, 0.1559, 0.8269], ["O", 0.6244, 0.2956, 0.7201], ["O", 0.2924, 0.7202, 0.344], ["O", 0.4241, 0.5387, 0.2443], ["Zr", 0.0034, 0.0588, 0.9047], ["Si", 0.3703, 0.6658, 0.5728], ["O", 0.4667, 0.0447, 0.6023], ["Zr", 0.5436, 0.4912, 0.4041], ["O", 0.4631, 0.3443, 0.4641], ["O", 0.4414, 0.6253, 0.69], ["O", 0.1811, 0.3306, 0.6408], ["O", 0.1305, 0.7196, 0.12], ["O", 0.6075, 0.1184, 0.21], ["O", 0.2321, 0.9261, 0.3951], ["O", 0.1096, 0.1568, 0.7922], ["O", 0.9965, 0.2944, 0.9482], ["O", 0.8836, 0.6346, 0.5767], ["O", 0.6594, 0.7489, 0.6476], ["O", 0.543, 0.1752, 0.9478], ["O", 0.7591, 0.359, 0.9136], ["O", 0.6836, 0.5929, 0.1074], ["O", 0.3684, 0.5458, 0.487], ["Zr", 0.6814, 0.0732, 0.9241], ["Zr", 0.2483, 0.6035, 0.2098], ["O", 0.2395, 0.2922, 0.9463], ["O", 0.3335, 0.5651, 0.0307], ["O", 0.2964, 0.4665, 0.811], ["N", 0.9396, 0.3852, 0.7423], ["Zr", 0.5431, 0.8934, 0.6447], ["O", 0.8333, 0.0451, 0.0333], ["Zr", 0.9152, 0.1107, 0.1898], ["Zr", 0.585, 0.6528, 0.7966], ["Zr", 0.5246, 0.2119, 0.5791], ["Si", 0.2617, 0.5726, 0.9031], ["N", 0.9721, 0.8302, 0.3545], ["O", 0.2617, 0.9624, 0.7235], ["O", 0.9053, 0.9501, 0.758], ["O", 0.8006, 0.0363, 0.328], ["Si", 0.8804, 0.3039, 0.8536], ["O", 0.2606, 0.1981, 0.1937], ["O", 0.8153, 0.8813, 0.5343], ["Zr", 0.0178, 0.4291, 0.3171], ["Zr", 0.7474, 0.8178, 0.3752], ["O", 0.6359, 0.4334, 0.2508]]}, "notes_on_the_results": {"known_limit": "Against 12 measured cases on GaN and SiC, ten of this method's conduction edges were within about 0.8 eV, as often high as low. MgO's was about 3 eV too low, and that of an oxide of Al and Ti 1.5 eV too high. So a change in the barrier for electrons between insulators was no better than predicting none. "}, "run_times": ["r²SCAN and HSE06 on the channel's crystal in our DFT code (4 atoms): 11 s on 16 vCPUs (Intel Xeon).", "melt, quench and vibrations of the glass with PET-MAD, 6 runs (102 atoms): 1,343 to 1,429 s each on 4 vCPUs (AMD EPYC).", "r²SCAN relaxation of the glass in our DFT code, 6 runs (102 atoms): 193 to 798 s each on 16 vCPUs (AMD EPYC, Intel Xeon).", "levels of the glass in our DFT code, once with HSE06 and twice with dielectric-dependent PBE0, 6 runs (102 atoms): 221 to 523 s each on 16 vCPUs (AMD EPYC, Intel Xeon).", "melt and quench of the insulator on the channel with PET-MAD, 10 runs (287 atoms): 958 to 1,944 s each on 16 vCPUs (AMD EPYC).", "r²SCAN relaxation of the stack in our DFT code, 10 runs (377 atoms): 375 to 683 s each on 16 vCPUs (AMD EPYC)."]}